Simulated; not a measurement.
{"formula": "Sr3CaCu4O8", "space_group": "Pmmm", "property": "effective masses", "method": {"name": "r²SCAN without spin–orbit coupling or phonons, as the bare bands' conductivity masses, averaged over each edge's carriers at 300 K", "program": "The DFT code and BoltzTraP2 26.3.1", "known_error": "We have no test on magnets, whose masses depend strongly on the functional."}, "notes": ["A carrier's mass is the harmonic mean over directions.", "The distance to the next band is the least at one k-point, among the states within 0.1 eV of the edge.", "The moments are held in their order, which a real crystal may have lost at 300 K. Another order, even of nearly the same energy, can halve or double a heavy mass.", "Values are capped at 50 mₑ. A heavier mass is only rough, and the interpolation's noise can make it far too light.", "The calculated cell is nearly 8 copies of a smaller one. That folds the bands, so the next band can be the same one, brought from another wavevector.", "The remaining notes are on the crystal's structure and ground state.", "r²SCAN can choose the wrong magnetic order, or give one to a crystal that really has none."], "caution": "Some of these results are doubtful; see the notes after them.", "structure": {"cell": {"a": 3.372, "b": 3.901, "c": 15.558}, "sites": [["Sr", "1a", 0, 0, 0], ["Sr", "2q", 0, 0, 0.2527], ["Ca", "1c", 0, 0, 0.5], ["Cu", "2t", 0.5, 0.5, 0.1262], ["Cu", "2t", 0.5, 0.5, 0.3777], ["O", "1f", 0.5, 0.5, 0], ["O", "1h", 0.5, 0.5, 0.5], ["O", "2s", 0.5, 0, 0.1266], ["O", "2s", 0.5, 0, 0.3818], ["O", "2t", 0.5, 0.5, 0.2524]], "relaxed_in": "r²SCAN", "starting_structure": "a calculated one from the Materials Project"}, "values": {"electron_mass_mₑ": 0.76, "electron_masses_by_direction_mₑ": {"along c": 0.53, "along b": 0.53, "along a": 5.2}, "electron_density_of_states_mass_mₑ": 1.7, "effective_density_of_conduction_states_at_300_K_per_cm3": 5.7e+19, "distance_to_the_next_conduction_band_of_its_spin_eV": 0.6, "hole_mass_mₑ": 0.48, "hole_masses_by_direction_mₑ": {"along b": 0.32, "along c": 0.33, "along a": "over 50"}, "hole_density_of_states_mass_mₑ": 3.8, "effective_density_of_valence_states_at_300_K_per_cm3": 1.9e+20, "distance_to_the_next_valence_band_of_its_spin_eV": 0.0}, "ground_state": {"method": "r²SCAN", "program": "dft", "energy_above_hull_meV_per_atom": 17, "magnetic_order": "antiferromagnetic"}, "notes_on_the_results": {"notes": ["Holes: 0.32 mₑ along b, 0.33 along c and over 270 along a, with a harmonic mean of 0.48. Their density-of-states mass, with all bands and valleys, is 3.82 mₑ. Two bands of one spin meet at the edge.", "The gap of these bands, 0.12 eV, is well under HSE06's, 2.18, but HSE06 can overstate the gaps of such compounds, so either may be the nearer.", "The remaining notes are on the crystal's structure and ground state.", "Without a U, the gap in r²SCAN of a compound with moments on an open d shell can be several times too narrow."]}, "run_times": {"this_property": ["r²SCAN single point with band energies, 9 runs (32 atoms, 96 k-points, spin-polarised): from 19 s (bands at 2 k-points) to 2.3 min (bands at 256 k-points) on 16 vCPUs (AMD EPYC), summing to 13 min.", "BoltzTraP2, band interpolation and Boltzmann transport (32 atoms, 12 bands, 693 irreducible k-points): 16 s on 4 vCPUs (Intel Xeon).", "Together these used 3.4 vCPU-hours."]}}